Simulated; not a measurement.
{"formula": "Cu2IrO5", "space_group": "C2/c", "property": "plasma frequency and Fermi velocity", "method": {"name": "r²SCAN", "program": "The DFT code and BoltzTraP2 26.3.1", "known_error": "In our tests on 28 metals, its plasma frequencies missed the measured ones by 13% in the median and were mostly too high, most of all in the magnets Fe and FeSn, at 1.7 and 2.6 times the measured."}, "notes": ["BoltzTraP2 interpolated the bands from 995 irreducible k-points. The sums over the Fermi surface are at 300 K, without spin–orbit coupling, averaged over magnetic domains. The plasma frequency is Drude's, unscreened. All electrons are taken to have one mean free path λ, which isn't calculated. Correlations that make electrons heavier are left out.", "These are the figures of the magnetic order that is given, and can change much with that order.", "The remaining notes are on the crystal's structure and ground state.", "r²SCAN binds monovalent Cu in oxides too weakly against divalent Cu and the metal, by about 0.1 eV for each Cu atom in our test against measurement. So it makes Cu₂O unstable against CuO and Cu, though the real one is stable.", "Without a U, r²SCAN can turn an insulating oxide or halide with moments into a metal.", "r²SCAN can give a metal moments that are too large, or that the real one lacks, and can choose the wrong order."], "caution": "The crystal's structure or ground state is in some doubt; see the notes after the results.", "values": {"plasma_frequency_eV": 1.09, "rms_fermi_velocity_1e5_m_per_s": 1.11, "resistivity_times_mean_free_path_1e-16_ohm_m2": 48.6, "lowest_plasma_frequency_eV": 0.86, "highest_plasma_frequency_eV": 1.32, "resistivity_times_mean_free_path_along_best_axis_1e-16_ohm_m2": 33.2, "resistivity_times_mean_free_path_along_worst_axis_1e-16_ohm_m2": 78.7}, "structure": {"cell": {"a": 9.669, "b": 5.281, "c": 6.977, "beta": 111.84}, "sites": [["Cu", "8f", 0.1281, 0.4767, 0.2183], ["Ir", "4a", 0, 0, 0], ["O", "4e", 0, 0.8306, 0.25], ["O", "8f", 0.0781, 0.3366, 0.4507], ["O", "8f", 0.1899, 0.1389, 0.1454]], "relaxed_in": "r²SCAN", "starting_structure": "a calculated one from the Alexandria database"}, "ground_state": {"method": "r²SCAN", "program": "dft", "energy_above_hull_meV_per_atom": 70, "magnetic_order": "antiferromagnetic"}, "notes_on_the_results": {"notes": ["The plasma frequency is 1.32 eV at 7° from c, 1.02 at 7° from the normal to the bc plane and 0.86 along b, with a root mean square of 1.09.", "The resistivity times λ is 33.2 × 10⁻¹⁶ Ω m² at 8° from c, 53.0 at 8° from the normal to the bc plane and 78.7 along b, with a harmonic mean of 48.6.", "The remaining notes are on the crystal's structure and ground state.", "In its magnetic order, a distortion strains the crystal by up to 1.0% and shifts atoms by up to 0.05 Å, which is averaged out in the structure that is given."]}, "run_times": {"this_property": ["r²SCAN single point with band energies, 11 runs (32 atoms, 270 k-points, spin-polarised): from 72 s (bands at 127 k-points) to 2.4 min (bands at 249 k-points) on 16 vCPUs (AMD EPYC), summing to 20 min.", "BoltzTraP2, band interpolation and Boltzmann transport, 3 runs (32 atoms): from 4 s (18 bands, 127 irreducible k-points) to 11 s (20 bands, 995 irreducible k-points) on 4 vCPUs (AMD EPYC), summing to 19 s.", "Together these used 5.2 vCPU-hours."]}}